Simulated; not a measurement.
{"formula": "AlRhO4", "space_group": "I4_1md", "property": "electric field gradients and quadrupole couplings", "method": {"name": "r²SCAN", "program": "dft", "known_error": "In our tests on 74 crystals, none a known magnet or with a U, 83 quadrupole couplings lay typically 10% from the measured ones, but small ones can be far off, and in four salts with nearly degenerate d orbitals Fe's Mössbauer splittings were mostly 1.6 to 3 times too large."}, "notes": ["The gradients are for atoms at rest. Vzz is the tensor's principal value of largest size. A coupling is the size of eQVzz/h, for the isotope's tabulated quadrupole moment Q (Stone, IAEA, INDC(NDS)-0833, 2021). A site's number counts its element's sites in the structure's order.", "The remaining notes are on the crystal's structure and ground state.", "Without a U, r²SCAN can turn an insulating oxide or halide with moments into a metal.", "r²SCAN can give a metal moments that are too large, or that the real one lacks, and can choose the wrong order."], "caution": "Some of these results are doubtful; see the notes after them.", "values": {"sites": {"Al": {"Vzz_1e21_V_per_m2": 0.72, "asymmetry": 0.04, "Vzz_axis": "at right angles to c", "isotope": "27Al", "quadrupole_coupling_size_MHz": 2.56, "highest_NQR_line_MHz": 0.769}, "Rh": {"Vzz_1e21_V_per_m2": 15.1, "asymmetry": 0.28}, "O1": {"Vzz_1e21_V_per_m2": 7.13, "asymmetry": 0.5, "isotope": "17O", "quadrupole_coupling_size_MHz": 4.41, "highest_NQR_line_MHz": 1.27}, "O2": {"Vzz_1e21_V_per_m2": 7.52, "asymmetry": 0.13, "isotope": "17O", "quadrupole_coupling_size_MHz": 4.66, "highest_NQR_line_MHz": 1.39}}}, "structure": {"cell": {"a": 6.265, "c": 5.898}, "sites": [["Al", "4a", 0, 0, 0], ["Rh", "4a", 0, 0, 0.4871], ["O", "8b", 0, 0.1939, 0.7482], ["O", "8b", 0, 0.1989, 0.2347]], "relaxed_in": "r²SCAN", "starting_structure": "a calculated one from the Alexandria database"}, "ground_state": {"method": "r²SCAN", "program": "dft", "energy_above_hull_meV_per_atom": 73, "magnetic_order": "antiferromagnetic"}, "notes_on_the_results": {"notes": ["Among the atoms of Al, Vzz lies along 2 different directions.", "By Löwdin's projections, Al's p orbital along the axis of Vzz holds 0.41 electrons, and the two across it 0.44 each on average. These counts move charge from anions to cations, so they compare only between sites with like neighbours, and to about 0.03 electron. In our tests an imbalance of under 0.2 electron followed the gradient poorly.", "At Rh, O1 and O2, a coarser mesh of k-points may change the gradient by up to a quarter, or by 0.04 × 10²¹ V/m² where it is small.", "The gradients are those of the magnetic state, whose order, uneven filling of the orbitals or slight distortion can give a site a gradient or an asymmetry that the structure's symmetry forbids. Where it makes a site's atoms differ, the largest is given. Vzz runs from +0.65 to +0.72 at Al, from +14.2 to +15.1 at Rh, from +6.14 to +7.13 at O1 and from +7.09 to +7.52 at O2. An NQR line leaves out the hyperfine field of that order, which would split it.", "The remaining notes are on the crystal's structure and ground state.", "The ground state leaves out spin–orbit coupling, which is strong on Rh, and can change or remove the moments, and with them the order and any gap."]}, "run_times": {"this_property": ["r²SCAN single point with electric field gradients, 2 runs (24 atoms, spin-polarised): 85 s (384 k-points) and 2.3 min (864 k-points) on 16 vCPUs (AMD EPYC).", "r²SCAN single point (24 atoms, 384 k-points, spin-polarised): 87 s on 16 vCPUs (AMD EPYC).", "Together these used 82 vCPU-minutes."]}}